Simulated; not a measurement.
{"property": "capture of carriers at a defect's level", "host": "β-Si₃N₄", "formula": "Si3N4", "space_group": "P6_3/m", "defect": "Hf on a site of Si next to Si on a site of N", "symbol": "Hf_Si–Si_N", "level": "(+1/0)", "lies_on": "site 1 of N's 2 kinds (3 Si at a mean 1.73 Å in the crystal)", "method": "Every value is calculated by DFT, and not measured, in our plane-wave PAW DFT code. Each is under its method's name: the screened hybrid HSE06; DD-r²SCAN, which is r²SCAN with a share of 1/ε∞ = 0.248 of unscreened exact exchange; the middle-range hybrid HISS; or plain r²SCAN, whose gap is too narrow. The cell has 168 sites, on r²SCAN's lattice, with one mean-value k-point and smooth cutoffs centred on 480 eV (HSE06 and HISS) and 510 eV (DD-r²SCAN and r²SCAN). Each charge's start came from a search of many sites, shapes and spins in r²SCAN and HSE06, on an earlier build. HSE06 relaxed those starts. To find two states that a downhill path joins, one charge's structure is then given the other charge and relaxed. Each method relaxed both states at those spins, and followed each along the line through the minima, with closed shells kept unpolarised. Lower electronic states were searched for at both minima's structures, and not at the other points. The points take a looser SCF tolerance than the default, which moved a test's energy by under 0.2 meV. Where the carrier leaves its orbital on the defect, the difference of the two curves is extended as a straight line. Levels have Kumagai and Oba's correction (Phys. Rev. B 89, 195205), and count from that method's own band edges. The ions beyond the cell are added, as a second vibration that a point charge displaces, to the relaxation energies, Huang–Rhys factors, light, barriers and cross-sections. Cross-sections follow Alkauskas, Yan and Van de Walle (Phys. Rev. B 90, 075202), on each method's anharmonic curves. All take HSE06's electron–phonon coupling with the bands within 26 meV of the edge, uncorrected for the cell's charge, and a point charge's Sommerfeld factor at HSE06's harmonic mean mass. That analysis is by our own code. There is no spin–orbit coupling, dispersion term, vibrational entropy or narrowing of the gap by vibrations.", "lab_check": {"result": "This kind missed most of the marks that were set before it was compared with measurements. Only its levels passed. The figures are HSE06's, mostly for Si, Ge and GaN, and no gate oxide or silicon nitride was checked.", "levels": "Passed in HSE06 and DD-r²SCAN, and missed in the other two. 55 of 57 were found, and missed by 0.13 eV on average (10% of the gap), and by up to 0.67. DD-r²SCAN's missed by 0.13, HISS's by 0.18 and r²SCAN's by 0.28. Differences within a host missed by 0.14 eV, which is 90% of their mean size, though those over 0.2 eV had the right sign in 93% of pairs. The only three in oxides (Ga₂O₃ and ZnO) were all about 0.4 eV too shallow (34 to 71% of their depth). HSE06's gaps of GaN and AlN are 8% too narrow, and the other hybrids' 5 to 16% too wide. Oxides' gaps may be further off.", "relaxation_energies": "Missed. 20 were too large by 0.17 eV on average (53% of the measured mean), as an offset and not a factor, and the other hybrids' were larger still. In GaN about 0.07 eV of that comes from how the measured ones are defined. Changes within a host were good to 28%, and those over 0.1 eV had the right sign in 96% of pairs. Ten phonon energies were 37% too low, largely as they leave out the ions beyond the cell.", "light": "Missed. All 16 energies were too low, by 0.45 eV on average (17%; DD-r²SCAN's missed by 12% and HISS's by 11%) and by up to 1.3 in ZnO, though changes over 0.2 eV within a host all had the right sign. Ten widths in GaN were within 11% on average, but their order was unreliable.", "cross_sections": "Missed badly. 30 of 44 got a value. The 16 that release under three times their relaxation energy were off by a median factor of 10, and by up to 10⁵. The other 14 were off by a median factor of about 6,000, and by up to 10¹⁰ or more, nearly all too low, as were all 7 at attractive centres.", "barriers": "Missed. The cross-sections' own had a value for only 11, which missed by 0.02 eV on average, or as much as their size. Of the 16 classical barriers on the curves, 8 were under 0.1 eV, and the rest were 0.12 to 2.3 eV. So a high barrier or a small cross-section here doesn't show that the real capture is slow."}, "known_error": "A random sample, of 69 levels of 25 defects, was repeated in HSE06 in a cell about twice as large, at one k-point. In gaps over 2 eV the levels moved by 0.3% of the gap on average, the relaxation energies by 1.5% of their mean and the barriers by 5% of theirs. In narrower gaps those were 1.3%, 7% and 27%, the last mostly in a few cases. Cross-sections typically moved under twofold, but at worst by over 10⁵ (in Ge). By the later, fuller set of those repeats, about one in nine distances between the minima, and one in seven Huang–Rhys factors, moved by 10% or more. Searching 26 crossings in all coordinates changed their barriers by about 20% of their mean, and lowered 5 by over 0.1 eV. In a small cell, VASP's HSE06 repeated 172 sums of the two relaxation energies to 0.3% of their mean in the wider gaps, and to 0.5% in the narrower. In one more it ended in another electronic state, and was 55% higher. A barrier that rests on an extended curve is rough. Searching 61 defects again, with three times the random moves, found a lower state at 7 of their 183 stable charges (4%).", "definitions": "Q is the mass-weighted distance along the straight line from the higher charge's minimum (x = 0) to the lower's (x = 1). A charge's relaxation energy is its energy at the other's structure above its own minimum. Its phonon energy is from the cell's curvature along Q about that minimum, and its Huang–Rhys factor counts the phonons in its relaxation. A barrier on the curves is the least classical energy at which the two states meet, with the carrier at its band's edge. Tunnelling or a crossing off the line can make a real activation energy far lower, and a repulsive centre's field adds to it. Marcus's is (released − λ)²/4λ, for the mean relaxation energy λ, where the two are within twofold. A capture is inverted if it releases more than the final charge's relaxation energy. Light's energies are vertical ones, between the level and that band's edge. They're given where they lie in the gap and both charges keep the carrier on the defect, and don't show that it glows. A width is at half height, for a Gaussian. It takes one vibration along the line for all those in the cell, and so is narrower than they would give wherever soft and stiff ones both take part. A cross-section is for direct capture by many phonons alone, into one final structure, and is the coefficient over √(3kT/m), with the density-of-states mass. It leaves out capture through excited or hydrogen-like states, other vibrations, Auger capture and light, so a real one can be far larger. The carrier is taken to be in its band, though many oxides trap holes by themselves. A host's atom between the sites, with an empty site beside it, has sometimes just swung aside by about 1 Å, with its bonds whole. A small v is a vacancy.", "notes_with_values_in_HSE06_unless_they_name_another_method": ["Some of these results are doubtful; see the notes after them."], "band_gap_eV": {"HSE06": 5.77, "DD-r²SCAN": 6.95, "HISS": 6.62, "r²SCAN": 4.99}, "level_above_valence_band_eV": {"HSE06": 3.42, "DD-r²SCAN": 3.91, "HISS": 3.96, "r²SCAN": 2.7}, "distance_between_the_minima_u½Å": {"HSE06": 3.31, "DD-r²SCAN": 3.33, "HISS": 3.35, "r²SCAN": 3.23}, "longest_move_of_an_atom_Å": {"HSE06": 0.53, "DD-r²SCAN": 0.53, "HISS": 0.54, "r²SCAN": 0.51}, "part_of_each_relaxation_energy_from_ions_beyond_the_cell_eV": 0.21, "states": [{"charge": 1, "net_spin_μB": 0, "structure_in_HSE06": "One Si lies 0.60 Å from a 3-fold site of N, with 1 N at 2.02 Å, 2 Si at 2.21 Å and 1 Hf at 2.56 Å. One Hf lies between the sites, with 4 N at 1.97 to 2.45 Å and 1 Si at 2.56 Å. A 4-fold site of Si is empty, 1.54 Å from the Si and 1.07 Å from the Hf. Those two atoms are 2.56 Å apart.", "relaxation_energy_eV": {"HSE06": 1.01, "DD-r²SCAN": 1.05, "HISS": 1.08, "r²SCAN": 0.95}, "phonon_energy_meV": {"HSE06": 45, "DD-r²SCAN": 46, "HISS": 47, "r²SCAN": 43}, "Huang_Rhys_factor": {"HSE06": 19.0, "DD-r²SCAN": 20.0, "HISS": 20.0, "r²SCAN": 19.0}}, {"charge": 0, "net_spin_μB": 1, "structure_in_HSE06": "One Si lies 0.34 Å from a 3-fold site of N, with 2 Si at 2.17 Å, 1 Hf at 2.45 Å and 1 N at 2.80 Å. One Hf lies between the sites, with 4 N at 1.98 to 2.46 Å and 1 Si at 2.45 Å. A 4-fold site of Si is empty, 1.39 Å from the Si and 1.07 Å from the Hf. Those two atoms are 2.45 Å apart.", "relaxation_energy_eV": {"HSE06": 1.02, "DD-r²SCAN": 1.13, "HISS": 1.09, "r²SCAN": 1.1}, "phonon_energy_meV": {"HSE06": 30, "DD-r²SCAN": 32, "HISS": 32, "r²SCAN": 31}, "Huang_Rhys_factor": {"HSE06": 29.0, "DD-r²SCAN": 31.0, "HISS": 29.0, "r²SCAN": 31.0}}], "electron_capture": {"reaction": "Hf_Si–Si_N(+1) + e⁻ → Hf_Si–Si_N(0)", "centre": "attractive", "energy_released_eV": {"HSE06": 2.34, "DD-r²SCAN": 3.04, "HISS": 2.67, "r²SCAN": 2.29}, "barrier_rests_on_an_extended_curve_in": "DD-r²SCAN", "barrier_on_the_curves_eV": {"HSE06": "not found, as the level stops moving", "HISS": "not found, as the level stops moving", "r²SCAN": "not found, as the level stops moving"}, "Marcus's_barrier_eV": {"HSE06": 0.43, "DD-r²SCAN": 0.87, "HISS": 0.57, "r²SCAN": 0.39}, "emitted_light_eV": {"HSE06": 1.32, "DD-r²SCAN": 1.91, "HISS": 1.57, "r²SCAN": 1.19}, "its_width_at_0_K_eV": {"HSE06": 0.41, "HISS": 0.4, "r²SCAN": 0.42}, "absorbed_light_that_frees_the_carrier_eV": {"HSE06": 3.36, "DD-r²SCAN": 4.1, "HISS": 3.75, "r²SCAN": 3.24}, "doubts_on_the_cross_section": "An attractive centre often captures much faster through its hydrogen-like states.", "direct_multiphonon_cross_section_at_300_K_cm²": {"DD-r²SCAN": 1.2e-20}, "in_HSE06": {"coupling_eV_per_u½Å": 0.037, "coupling_taken_at": "Hf_Si–Si_N(0)", "Sommerfeld_factor_at_300_K": 14.0}}, "hole_capture": {"reaction": "Hf_Si–Si_N(0) + h⁺ → Hf_Si–Si_N(+1)", "centre": "neutral", "energy_released_eV": {"HSE06": 3.42, "DD-r²SCAN": 3.91, "HISS": 3.96, "r²SCAN": 2.7}, "barrier_on_the_curves_eV": {"HSE06": "not found, as the level stops moving", "DD-r²SCAN": "not found, as the level stops moving", "HISS": "not found, as the level stops moving", "r²SCAN": "not found, as the level stops moving"}, "Marcus's_barrier_eV": {"HSE06": 1.42, "DD-r²SCAN": 1.81, "HISS": 1.89, "r²SCAN": 0.68}, "emitted_light_eV": {"HSE06": 2.41, "DD-r²SCAN": 2.85, "HISS": 2.88, "r²SCAN": 1.75}, "its_width_at_0_K_eV": {"HSE06": 0.43, "DD-r²SCAN": 0.43, "HISS": 0.43, "r²SCAN": 0.43}, "absorbed_light_that_frees_the_carrier_eV": {"HSE06": 4.45, "DD-r²SCAN": 5.04, "HISS": 5.05, "r²SCAN": 3.79}, "no_cross_section": "The curves give none."}, "agreement_between_methods": {"the_level_lies": {"in the gap's upper half": "HSE06, DD-r²SCAN, HISS and r²SCAN"}, "the_electron's_capture_is": {"inverted": "HSE06, DD-r²SCAN, HISS and r²SCAN"}, "the_hole's_capture_is": {"inverted": "HSE06, DD-r²SCAN, HISS and r²SCAN"}, "range_of_λ_among_the_hybrids_as_percent_of_its_mean": 7}, "atoms_in_HSE06": {"orbital_that_takes_the_carrier": "By Löwdin's projections at x = 0.4 and one k-point, which can make like atoms differ, it has 43% on Si1 (mostly p), 22% on Hf1 (mostly d) and 10% on N4 (mostly p), and 1% on the half of the atoms that is furthest from the defect.", "bonds_and_near_distances_that_change_most_Å_from_+1_to_0": ["N4–Si1 2.021 → 2.875", "Si1–Hf1 2.561 → 2.454", "Si5–N4 1.850 → 1.751", "Si6–N4 1.854 → 1.755", "Si4–N4 1.839 → 1.752", "Si2–Si1 2.213 → 2.166"], "columns": "atom | place at x = 0, in Å from the defect's middle | move to x = 1, in Å | moments at x = 0 and 1, in μB", "nearest_atoms": ["Si1 | 1.06 -0.78 0.34 | -0.06 0.02 -0.52 | 0.00 0.43", "Hf1 | -0.97 0.69 -0.16 | 0.00 0.00 -0.02 | 0.00 0.07", "N1 | -1.77 -1.11 -0.19 | -0.01 0.00 0.01 | 0.00 0.02", "N2 | -0.11 1.22 -1.86 | -0.06 0.06 -0.06 | 0.00 0.03", "N3 | -0.20 1.30 1.57 | 0.03 -0.03 -0.01 | 0.00 0.03", "N4 | 1.27 -0.94 2.35 | 0.02 -0.01 0.33 | 0.00 0.06", "Si2 | 1.06 -2.94 -0.16 | -0.01 0.01 -0.02 | 0.00 0.04", "Si3 | 3.11 -0.10 -0.16 | -0.03 -0.02 -0.02 | 0.00 0.05", "Si4 | -0.16 0.14 2.77 | 0.06 -0.03 0.00 | 0.00 0.02", "Si5 | 2.95 -0.23 2.66 | -0.05 -0.03 0.03 | 0.00 0.01", "Si6 | 1.07 -2.76 2.67 | 0.00 0.06 0.03 | 0.00 0.01", "N5 | 1.29 -0.95 -2.96 | 0.00 0.00 -0.07 | 0.00 0.06"]}, "curves_in_HSE06": {"columns": "x | Q in u½Å | the cell's energy in eV above its own minimum, of Hf_Si–Si_N(+1) | of Hf_Si–Si_N(0). Brackets mark a point that the curve leaves out, as one charge's electrons are changing their state there or before it, and a dash one that wasn't obtained.", "points": ["-0.62 | -2.06 | 2.691 | 3.767", "-0.51 | -1.69 | 1.471 | 2.515", "-0.38 | -1.25 | 0.630 | 1.632", "-0.29 | -0.97 | 0.332 | 1.306", "0.00 | 0.00 | 0.000 | 0.817", "0.20 | 0.66 | 0.075 | 0.626", "0.40 | 1.32 | 0.234 | 0.386", "0.60 | 1.99 | 0.420 | 0.179", "0.80 | 2.65 | 0.612 | 0.046", "1.00 | 3.31 | 0.808 | 0.000", "1.35 | 4.47 | 1.192 | 0.144", "1.71 | 5.67 | 1.719 | 0.605", "2.08 | 6.89 | 2.481 | 1.410", "2.45 | 8.12 | (3.599) | 2.617"]}, "host_crystal": {"primitive_cell_Å": ["0.0000 0.0000 -2.9061", "3.8027 -6.5865 0.0000", "-7.6055 0.0000 0.0000"], "supercell_matrix": [[0, 2, 1], [0, 1, -1], [-4, -1, 0]], "nearest_image_Å": 13.2, "means_over_directions_in_r²SCAN": {"optical_permittivity": 4.02, "static_permittivity": 7.75, "mean_longitudinal_optical_phonon_meV": 130}, "masses_of_one_band_and_valley_in_HSE06": {"electron": {"density_of_states": 0.71, "harmonic_mean": 0.47}, "hole": {"density_of_states": 1.0, "harmonic_mean": 0.96}}}, "notes_on_the_results": {"notes_with_values_in_HSE06_unless_they_name_another_method": ["In Hf_Si–Si_N(+1), Hf has left its site.", "This Hf_Si–Si_N(0) lies 0.27 eV above the lowest that was found at that charge, which lies on site 2 of N's 2 kinds (3 Si at a mean 1.74 Å in the crystal). The level between the two charges' lowest states, which needs a change of site, is at 3.15 eV from the valence band's edge.", "In Hf_Si–Si_N(0), Hf has left its site.", "In the search for starts this pair at +1 lay above its separated parts at every Fermi level, so there it isn't bound, and would last only while they can't move.", "In HSE06, HISS and r²SCAN the level stops moving along the line before it reaches the conduction band. An excited state, which an extended curve may follow, or other motions could still take it there, so this doesn't show that electrons are captured slowly.", "In HSE06, DD-r²SCAN, HISS and r²SCAN the level stops moving along the line before it reaches the valence band. An excited state, which an extended curve may follow, or other motions could still take it there, so this doesn't show that holes are captured slowly.", "In DD-r²SCAN the carrier changes its orbital on the defect between the minima. The curves keep to one orbital, so barriers beyond that change are less sure.", "In HISS and r²SCAN the carrier moves to other atoms on the way to the conduction band, and the curves follow it. Its first orbital might still reach the band."]}, "run_times": ["HSE06 relaxation and search for lower electronic states in our DFT code, 4 runs (168 atoms): 19 to 26 s each on one H100.", "HSE06 in our DFT code: both charges' relaxations, the points of both curves, and the searches for lower electronic states (168 atoms): 197 s on one H100.", "HSE06 relaxation of the perfect supercell, and band edges in the primitive cell, in our DFT code (168 atoms): 27 s on one H200.", "HSE06 electron–phonon couplings with the band edges in our DFT code (168 atoms): 112 s on one H100.", "DD-r²SCAN in our DFT code: both charges' relaxations, the points of both curves, and the searches for lower electronic states (168 atoms): 174 s on one H100.", "DD-r²SCAN relaxation of the perfect supercell, and band edges in the primitive cell, in our DFT code (168 atoms): 17 s on one H200.", "HISS in our DFT code: both charges' relaxations, the points of both curves, and the searches for lower electronic states (168 atoms): 223 s on one H100.", "HISS relaxation of the perfect supercell, and band edges in the primitive cell, in our DFT code (168 atoms): 37 s on one H200.", "r²SCAN in our DFT code: both charges' relaxations, the points of both curves, and the searches for lower electronic states (168 atoms): 722 s on 32 vCPUs (AMD EPYC 9755).", "r²SCAN relaxation of the perfect supercell, and band edges in the primitive cell, in our DFT code (168 atoms): 12 s on 32 vCPUs (AMD EPYC)."]}